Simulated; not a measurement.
{"property": "formation energy and charge levels of a defect in a 2D semiconductor or insulator", "host": "monolayer MoSSe (Janus 2H)", "formula": "MoSSe", "defect": "an adatom of H on the S face", "symbol": "H_ad", "series": ["Adatoms on the S face, in monolayer MoSSe, with what is put in changing", "Monolayers with H as an adatom, with the host changing"], "method": "Plane-wave PAW DFT in our DFT code, on a free-standing monolayer that repeats only in its plane, with no symmetry and no vibrations. r²SCAN+rVV10 made 102 rough relaxations in a cell of 48 sites at one k-point, from different sites, remade bonds, random moves and net spins, and from the lowest neutral shapes among 120 relaxations in the learned potential PET-MAD and in another. r²SCAN+rVV10 relaxed the lowest few at each charge in the main cell of 108 sites at Γ, and HSE06, which has no dispersion here, relaxed the lowest few of those, and each charge's shape at the next. r²SCAN+rVV10 also tried HSE06's lowest. rev-vdW-DF2 relaxed only r²SCAN+rVV10's lowest, or failing that HSE06's. Each of these three functionals has its own lattice, which is held. Forces were brought under 0.025 eV/Å. The charges from −2 to +2 were tried. The screened hybrid is a single point on HSE06's structure. It is r²SCAN with a share of exact exchange that follows the sheet's calculated screening, from 6% at short range to 100% at long range. Spin–orbit coupling is only in the values that name it, which are single points with any moment along the normal. Each listed charge's lowest state in the main cell was tested by our DFT code's search for lower electronic states. A charged cell is corrected to a lone defect by our own form of the dielectric-slab correction (after Komsa and others, Phys. Rev. X 4, 031044), with r²SCAN+rVV10's static polarisabilities and the far atoms' potentials. The large cell has 243 sites.", "lab_check_and_known_error": "This kind missed its lab check for levels, sites and ionisation energies, and passed it for the type of doping. The levels were measured by tunnelling in Mo and W dichalcogenides on substrates, while these sheets are free, and are themselves uncertain by 0.1 to 0.35 eV. With spin–orbit shifts added, HSE06's one-electron levels missed 21 measured depths by 0.30 eV on average (14% of the gap, against a mark of 10%), mostly by being shallower, and ordered 87% of clearly different pairs rightly. Its charge transition levels missed 12 by 0.29 eV (15%), the screened hybrid's by 0.27 (14%), and both ordered only 55% rightly. HSE06 had the measured type of doping in 24 of 26 cases, and the site, shape or spin in 10 of 14, some of them measured on thicker crystals, and two hosts' ionisation energies missed by 3% on average. Before doubtful measurements were set aside those were 25 of 29, 10 of 15 and, for three hosts, 6%. No formation energy was checked against a measurement. In r²SCAN+rVV10, and mostly in Mo and W dichalcogenides, a cell about twice as large moved formation energies and levels by 0.02 eV on average (under 1% of the mean energy or gap), though a shallow carrier's can move by 0.2. In that functional VASP repeated 49 formation energies to 0.02 eV on average (0.7% of their mean size), and 99 levels to under 0.01 eV (0.3% of the gap). In 59 cases from across this kind, a search with three times the starts found an HSE06 state that was over 0.1 eV lower (4% of a typical gap) at 10 of 195 charges, by up to 0.85 eV, though at none in a Mo or W dichalcogenide.", "definitions": "A defect counts as named while its guests stay near their sites and no other atom leaves its own by most of a bond. Other defects of the same atoms, such as swaps, weren't searched in full. Charge transition levels are thermodynamic, between the lowest shapes and spins found at each charge, and include the weakly screened energy of charging a sheet in vacuum. Of the band gaps, only the screened hybrid's and G₀W₀'s have that energy too, so a level just beyond another method's edge (a negative depth) can be inside a free sheet's gap. The screened hybrid's depths can be a few tenths of an eV too large, as its gap is mostly wider than G₀W₀'s and lacks spin–orbit coupling. A substrate or a dielectric would narrow the gap, and make donors and acceptors shallower. A carrier spreads over the cell if its mean weight on the outer half of the atoms is over 60% of that on all. A charge that is only such a carrier isn't counted, and a method that doesn't hold a charge has no value for its levels. A defect that is positive at mid-gap acts as a donor, and one that is negative as an acceptor, while a neutral one may still be a deep trap. There two charges are given where a level lies within 0.1 eV, and a neutral defect's spread carrier counts as given up. The screening length is 2π times the in-plane polarisability. One-electron levels are Kohn–Sham eigenvalues above that method's valence band, aligned by the far atoms with no charge correction. They're among the ten bands on either side of the last filled one, less those that spread over the cell. Without spin or spin–orbit coupling each holds two electrons. HSE06's solid reservoirs have r²SCAN+rVV10's cells, which are scaled to its own minimum unless they hold layers, chains or molecules. In a limit that is rich in one of the host's elements, the monolayer sets the other's, and no further compound is considered. A method in which the monolayer is unstable against its elements has no such limits. Heights count from the bent sheet, and nearest atoms are in Å from the defect's middle, with z along the normal. Moments are Hirshfeld's. A small v is a vacancy.", "notes": ["At the charge +2, r²SCAN+rVV10 didn't hold a further hole at the defect.", "In r²SCAN+rVV10 the level to the charge -2 lies well inside the conduction band, and isn't listed."], "host_values": {"vacuum": "Energies count from the mean of the two faces' vacuum levels. In HSE06 that of the S face, at positive z, lies 0.78 eV above the Se face's.", "lattice_constants_Å": {"HSE06": [3.215], "r²SCAN+rVV10": [3.237], "rev-vdW-DF2": [3.236]}, "bonds_in_HSE06_Å": {"Mo–S": [2.4], "Mo–Se": [2.5]}, "band_gap_eV": {"HSE06": 2.1, "screened hybrid": 2.59, "r²SCAN+rVV10": 1.67, "rev-vdW-DF2": 1.61, "r²SCAN+rVV10 with spin–orbit coupling": 1.6, "G₀W₀ from r²SCAN, on HSE06's structure": 2.33}, "valence_band_from_the_vacuum_eV": {"HSE06": -6.07, "screened hybrid": -6.33, "r²SCAN+rVV10": -5.88, "rev-vdW-DF2": -5.86, "r²SCAN+rVV10 with spin–orbit coupling": -5.82}, "static_screening_length_in_r²SCAN+rVV10_Å": 46.3, "formation_energy_eV_per_formula_unit": {"HSE06": -2.58, "r²SCAN+rVV10": -2.38, "rev-vdW-DF2": -2.23}}, "formation_energy_when_neutral_eV": {"from H₂ gas": {"HSE06": 1.51, "r²SCAN+rVV10": 1.51, "rev-vdW-DF2": 1.57, "r²SCAN+rVV10 in the large cell": 1.51}}, "energy_released_as_the_free_neutral_atom_joins_the_sheet_eV": {"HSE06": 0.75, "r²SCAN+rVV10": 0.83, "rev-vdW-DF2": 0.86, "r²SCAN+rVV10 in the large cell": 0.83}, "charge_with_the_Fermi_level_at_mid_gap": {"HSE06": "+1", "screened hybrid": "+1", "r²SCAN+rVV10": "+1", "rev-vdW-DF2": "+1"}, "charges_stable_within_the_gap": {"HSE06": [1, 0], "screened hybrid": [1, 0, -1]}, "charge_transition_levels": [{"transition": "(+1/0)", "from_the_vacuum_eV": {"HSE06": -4.7, "screened hybrid": -4.74, "r²SCAN+rVV10": -4.76, "rev-vdW-DF2": -4.78, "r²SCAN+rVV10 with spin–orbit coupling": -4.76, "r²SCAN+rVV10 in the large cell": -4.76}, "above_the_valence_band_eV": {"HSE06": 1.37, "screened hybrid": 1.59, "r²SCAN+rVV10": 1.12, "rev-vdW-DF2": 1.08, "r²SCAN+rVV10 with spin–orbit coupling": 1.06, "r²SCAN+rVV10 in the large cell": 1.12}, "below_the_conduction_band_eV": {"HSE06": 0.74, "screened hybrid": 1.0, "r²SCAN+rVV10": 0.55, "rev-vdW-DF2": 0.53, "r²SCAN+rVV10 with spin–orbit coupling": 0.54, "r²SCAN+rVV10 in the large cell": 0.55}}, {"transition": "(0/-1)", "from_the_vacuum_eV": {"HSE06": -3.96, "screened hybrid": -4.0, "r²SCAN+rVV10": -4.06, "rev-vdW-DF2": -4.25, "r²SCAN+rVV10 with spin–orbit coupling": -4.06, "r²SCAN+rVV10 in the large cell": -4.06}, "above_the_valence_band_eV": {"HSE06": 2.11, "screened hybrid": 2.34, "r²SCAN+rVV10": 1.82, "rev-vdW-DF2": 1.62, "r²SCAN+rVV10 with spin–orbit coupling": 1.76, "r²SCAN+rVV10 in the large cell": 1.82}, "below_the_conduction_band_eV": {"HSE06": 0.0, "screened hybrid": 0.25, "r²SCAN+rVV10": -0.15, "rev-vdW-DF2": 0.0, "r²SCAN+rVV10 with spin–orbit coupling": -0.16, "r²SCAN+rVV10 in the large cell": -0.15}}], "agreement_of_the_methods": "HSE06, r²SCAN+rVV10 and rev-vdW-DF2 agree on the sign of the formation energy from the elements, and span 0.06 eV, or 4% of the largest. HSE06, screened hybrid, r²SCAN+rVV10 and rev-vdW-DF2 agree on its charge at mid-gap. From the vacuum, the 4 functionals' (+1/0) levels span 0.08 eV, or 4% of HSE06's gap. From the vacuum, the 4 functionals' (0/-1) levels span 0.29 eV, or 14% of HSE06's gap.", "states": [{"charge": 1, "method": "HSE06", "net_spin_μB": 0, "structure": "One H lies 1.26 Å beyond the sheet's outer plane of atoms, in line with a site of S along the normal, with 1 S at 1.35 Å.", "Bader_charges_e": ["H +0.10"], "one_electron_levels_in_the_gap_eV": {"HSE06": [], "r²SCAN+rVV10 with spin–orbit coupling": []}, "charge_correction_eV": 0.79, "nearest_atoms": ["H 0.00 0.00 2.88", "S 0.00 0.00 1.53", "Mo -1.66 0.96 0.12", "Mo 0.00 -1.92 0.12", "Mo 1.66 0.96 0.12", "S -1.62 2.81 1.62", "S -3.25 0.00 1.62", "S 1.62 2.81 1.62", "S -1.63 -2.82 1.62", "S 3.25 0.00 1.63", "S 1.63 -2.82 1.62"]}, {"charge": 0, "method": "HSE06", "net_spin_μB": 1, "structure": "One H lies 1.13 Å beyond the sheet's outer plane of atoms, leaning from its nearest atom, with 1 S at 1.38 Å.", "largest_moments_μB": ["Mo 0.71", "S 0.11", "H 0.06"], "Bader_charges_e": ["H +0.03"], "one_electron_levels_in_the_gap_eV": {"HSE06": ["0.68: up, filled, 57% on Mo, 23% on S, 12% on Se, 8% on H", "2.07: down, empty, 57% on Mo, 20% on S, 17% on Se, 6% on H"], "r²SCAN+rVV10 with spin–orbit coupling": ["0.77: filled", "1.55: empty"]}, "nearest_atoms": ["H 0.00 0.00 2.77", "S 0.85 0.49 1.81", "S -0.65 -2.25 1.63", "S -2.28 0.56 1.63", "Mo 0.97 -1.30 0.15", "Mo -0.65 1.49 0.16", "S 2.61 -2.22 1.63", "S -0.62 3.38 1.63", "Mo -2.24 -1.29 0.11"], "next_states_found": [{"higher_by_eV": {"HSE06": 0.06}, "net_spin_μB": 1, "structure": "One H lies 1.21 Å beyond the sheet's outer plane of atoms, in line with a site of S along the normal, with 1 S at 1.35 Å."}]}, {"charge": -1, "method": "HSE06", "net_spin_μB": 0, "structure": "One H lies 1.11 Å beyond the sheet's outer plane of atoms, leaning from its nearest atom, with 1 S at 1.40 Å. Of the host's atoms, these have drawn apart: Mo–S from 2.40 to 2.91 Å.", "Bader_charges_e": ["H -0.04"], "one_electron_levels_in_the_gap_eV": {"HSE06": ["1.30: filled, 60% on Mo, 20% on S, 13% on Se, 6% on H"], "r²SCAN+rVV10 with spin–orbit coupling": ["1.22 (×2): filled"]}, "charge_correction_eV": 0.73, "nearest_atoms": ["H 0.00 0.00 2.76", "S 0.96 0.56 1.91", "S -2.09 0.66 1.64", "S -0.48 -2.14 1.64", "Mo 1.13 -1.17 0.18", "Mo -0.44 1.56 0.18", "Mo -2.07 -1.20 0.12", "S -0.41 3.47 1.62", "S 2.80 -2.10 1.62"], "next_states_found": [{"higher_by_eV": {"HSE06": 0.14}, "net_spin_μB": 2, "structure": "One H lies 1.17 Å beyond the sheet's outer plane of atoms, in line with a site of S along the normal, with 1 S at 1.35 Å."}, {"higher_by_eV": {"HSE06": 0.18}, "net_spin_μB": 0, "structure": "One H lies 1.17 Å beyond the sheet's outer plane of atoms, in line with a site of S along the normal, with 1 S at 1.35 Å. Its moments are opposed (a broken-symmetry state), so this isn't a true gap between multiplets."}]}], "lowest_neutral_shapes_of_the_search": [{"method": "r²SCAN+rVV10, roughly, in the small cell", "above_the_lowest_eV": 0.0, "net_spin_μB": 1, "structure": "One H lies 1.13 Å beyond the sheet's outer plane of atoms, leaning from its nearest atom, with 1 S at 1.39 Å."}, {"method": "r²SCAN+rVV10, roughly, in the small cell", "above_the_lowest_eV": 0.12, "net_spin_μB": 1, "structure": "One H lies 1.23 Å beyond the sheet's outer plane of atoms, in line with a site of S along the normal, with 1 S at 1.36 Å."}, {"method": "r²SCAN+rVV10, roughly, in the small cell", "above_the_lowest_eV": 0.3, "net_spin_μB": 1, "structure": "One H lies 0.49 Å beyond the sheet's outer plane of atoms, leaning from its nearest atom, with 1 S at 1.36 Å. Of the host's atoms, these have drawn apart: Mo–S from 2.41 to 3.02 Å."}, {"method": "r²SCAN+rVV10, roughly, in the small cell", "above_the_lowest_eV": 0.56, "net_spin_μB": 1, "structure": "One H lies 0.30 Å beyond the sheet's outer plane of atoms, with 1 S at 1.50 Å and 1 Mo at 1.83 Å."}], "run_times": ["r²SCAN+rVV10 single point in our DFT code (48 atoms): 18 s on 4 vCPUs (AMD EPYC).", "r²SCAN+rVV10 rough relaxations of the search, up to eight in turn, in our DFT code, 18 runs (49 atoms): 107 to 2,172 s each on 4 vCPUs (AMD EPYC, Intel Xeon).", "relaxations with a learned potential, and not DFT (49 atoms): 7 s on one shared H100.", "relaxations with the learned potential PET-MAD, and not DFT (49 atoms): 154 s on 16 vCPUs (AMD EPYC).", "r²SCAN+rVV10 single point in our DFT code, 5 runs (108 to 109 atoms): 34 to 102 s each on 16 vCPUs (AMD EPYC, Intel Xeon).", "r²SCAN+rVV10 relaxation in our DFT code, 12 runs (109 atoms): 118 to 349 s each on 16 vCPUs (AMD EPYC, Intel Xeon).", "HSE06 single point in our DFT code (108 atoms): 14 s on one H200.", "HSE06 relaxation in our DFT code, 5 runs (109 atoms): 201 to 1,011 s each on 16 vCPUs (Intel Xeon).", "HSE06 relaxation in our DFT code, 5 runs (109 atoms): 14 to 35 s each on one H200.", "HSE06 search for a lower electronic state in our DFT code, 3 runs (109 atoms): 42 to 86 s each on one H200.", "r²SCAN+rVV10 search for a lower electronic state in our DFT code, 4 runs (109 atoms): 497 to 842 s each on 16 vCPUs (Intel Xeon).", "screened hybrid single point in our DFT code (108 atoms): 28 s on one H200.", "screened hybrid single point with a search for a lower electronic state in our DFT code, 3 runs (109 atoms): 43 to 109 s each on one H200.", "rev-vdW-DF2 single point in our DFT code (108 atoms): 40 s on 16 vCPUs (AMD EPYC).", "rev-vdW-DF2 relaxation with a search for a lower electronic state in our DFT code, 3 runs (109 atoms): 71 to 298 s each on 16 vCPUs (AMD EPYC, Intel Xeon).", "r²SCAN+rVV10 spin–orbit single point in our DFT code (108 atoms): 14 s on one H200.", "r²SCAN+rVV10 spin–orbit single point with a search for a lower electronic state in our DFT code, 3 runs (109 atoms): 19 to 37 s each on one H200.", "r²SCAN+rVV10 single point in our DFT code (243 atoms): 13 s on one H200.", "r²SCAN+rVV10 relaxation in our DFT code, 2 runs (244 atoms): 17 to 20 s each on one H100.", "HSE06 search for a lower electronic state in our DFT code (109 atoms): 4,117 s on 16 vCPUs (Intel Xeon).", "r²SCAN+rVV10 relaxation in our DFT code (244 atoms): 28 s on one H200."]}